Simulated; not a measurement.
{"formula": "Sr2GeO4", "space_group": "P2_1/m", "property": "Bader charges", "method": {"name": "r²SCAN, with Bader's analysis of the density", "program": "our DFT code", "known_error": "In our tests on over 100 crystals, our DFT code's and VASP's mean charges of an element differed by 0.01 e in the median, and by about 0.3 e at most, in perchlorates, where our DFT code's match a calculation with all the electrons."}, "notes": ["Sites are numbered by element in the order of the structure's list, and are given only where an element's atoms differ by 0.05 e or more.", "A Bader charge is not an oxidation state: in a salt it's usually smaller, and in an alloy it also counts how the atoms share the space.", "Our own script averages the atoms' charges, and gives any maximum of the density on a bond between two like atoms of a non-metal or metalloid to those atoms.", "The remaining notes are on the crystal's structure and ground state.", "The gap in r²SCAN is typically 20 to 30% too narrow, by our tests."], "values": {"mean_charges_e": {"Sr": 1.63, "Ge": 2.34, "O": -1.4}, "charges_of_unlike_sites_e": {"Sr1": 1.6, "Sr2": 1.66}, "mean_basin_volumes_Å3": {"Sr": 17.1, "Ge": 7.8, "O": 17.0}}, "structure": {"cell": {"a": 5.731, "b": 5.858, "c": 6.951, "beta": 109.32}, "sites": [["Sr", "2e", 0.1838, 0.25, 0.0312], ["Sr", "2e", 0.2893, 0.25, 0.5703], ["Ge", "2e", 0.7483, 0.25, 0.2015], ["O", "2e", 0.5494, 0.25, 0.3467], ["O", "2e", 0.5825, 0.25, 0.938], ["O", "4f", 0.0442, 0.5176, 0.7417]], "relaxed_in": "r²SCAN", "starting_structure": "a calculated one from the Open Quantum Materials Database"}, "ground_state": {"method": "r²SCAN", "program": "our DFT code", "energy_above_hull_meV_per_atom": 71, "magnetic_order": "none"}, "notes_on_the_results": {"notes": ["The remaining notes are on the crystal's structure and ground state.", "The crystal lies 71 meV per atom above another structure of this formula, one from the Materials Project in space group Pna2_1."]}, "run_times": {"this_property": ["Our DFT code, r²SCAN single point with Bader charges (14 atoms, 200 k-points): 7 s on 16 vCPUs (AMD EPYC)."]}}